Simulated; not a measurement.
{"material": "PtSe₂ on HfS₂, antiparallel", "series": ["One layer on HfS₂, antiparallel, on a common lattice: the upper layer changes", "PtSe₂ on one layer, antiparallel, on a common lattice: the lower layer changes"], "method": "Plane-wave PAW DFT in VASP, with static nuclei and a dipole correction, for a free-standing stack. It's relaxed in r²SCAN+rVV10 at 400 eV and 12×12 k-points, and again in each of rev-vdW-DF2, optB86b-vdW and LDA, on that method's own lattice. The layers are strained to one lattice, at which their tensions cancel, so there is no moiré. HSE06-D3(BJ) gives single points on the r²SCAN+rVV10 structures, at 350 eV and 9×9 k-points. Levels are generalised Kohn–Sham ones, on the mesh and the lines of symmetry, or for HSE06 on its mesh and at the main method's edges and valleys. Spin–orbit coupling is left out unless it's named, and starts with spin were tried in r²SCAN+rVV10. Each layer's type of structure is assumed, and it may never have been made in that form. The whole upper layer is shifted along the cell's long diagonal, and at each shift only its mean place in the plane is held. Each stacking keeps its symmetry, which in the hollows is threefold. Barriers and stresses are read from a Fourier series through those energies and slopes. Real bilayers switch by moving their walls, so the barrier gives no coercive field. The FFT grids are set by hand, so that compared runs share them, and VASP warns wherever one is under its accurate size.", "definitions": "In the eclipsed stacking the facing anions lie over each other, and the hollow ones are a third and two thirds of the cell's long diagonal from it. A stacking's letters are its planes' sites from the bottom, with capitals for the anions and a space between layers. Two layers are parallel if the sites run the same way from the first plane of each to its second. The binding energy is against the layers alone on the same lattice, per area of one interface, and a spacing is between the facing planes of atoms. The potential's step is the electrostatic potential in the vacuum above less that below, and so is positive where the dipole points up. An electron's vacuum level is that much higher below than above. The polarisation is the dipole per area, which is ε₀ times the step. The moved electrons are those that cross the middle of a gap as the layers are put together.", "known_errors": ["Against measurements, r²SCAN+rVV10's mean absolute error, as a share of their mean, is 16% for the steps of BN's and four dichalcogenides' parallel stacks of 2 to 6 layers (chiefly Wang et al., arXiv:2108.07659, and Cao et al., arXiv:2407.20303; 14 values, mostly too low; 18% in changes between like cases, with 13 of 16 the right way; mark met); 2.8% for a BN bilayer's steps up to 1.7 GPa (arXiv:2609.30491; 5 values, mostly too high; 13% in changes between like cases, with 10 of 10 the right way; mark met); 6% for the splittings at K between the layers of WSe₂ (2 values; 36% in changes between like cases, with 1 of 1 the right way; mark met); 7% for bilayers' shear modes (10 values, mostly too low; 29% in changes between like cases, with 4 of 4 the right way; mark met); 6% for their breathing modes (7 values, mostly too low; 48% in changes between like cases, with 5 of 5 the right way; mark met); 51% for a shear wall's width in WS₂ (Weston et al., arXiv:1911.12664, who don't define it; 1 value, too high; mark missed); 0.3% for hexagonal layers' lattice constants, against their bulk crystals' (11 values, mostly too high; 2.2% in changes between like cases, with 53 of 53 the right way; mark met); 1.6% for the distances between layers' middles, against their bulk crystals' (13 values, mostly too high; 3.4% in changes between like cases, with 67 of 67 the right way; mark met). The marks are our own, and were set beforehand.", "Barriers and binding energies weren't checked against measurements. In an early sample of these bilayers, the bridge's energy differs from the RPA's by 6% (40 cases, and 30% at worst) in r²SCAN+rVV10, and by 77% (40 cases, mostly above, and 124% at worst) in HSE06-D3(BJ). Neither the RPA nor HSE06-D3(BJ) has its own spacings, on which that energy depends steeply.", "The LDA has no long-range dispersion. Its binding energies in an early sample of bilayers differ from r²SCAN+rVV10's by 34% (144 cases, mostly below, and 50% at worst).", "In an early sample, Quantum ESPRESSO differs from VASP by 7% (47 cases, mostly below, and at worst −9.9 against +1.9 mV) in the step, and 11% (56 cases, mostly below, and 18% at worst) in the bridge's energy. Each such percentage is the sum of the differences' sizes over the sum of the values'. A later case can differ by more than the sample's worst.", "A Janus layer's own step differs between the codes through Quantum ESPRESSO's potentials, which were made for PBE. In one MoSSe layer its step is 11% under VASP's with PseudoDojo's and 5% over with SG15's, while harder potentials move VASP's by under 2%.", "Band edges and gaps weren't checked against measurements. These methods' gaps, HSE06's included, are usually under a free layer's quasiparticle gap."], "layers_from_the_bottom": [{"layer": "HfS₂", "structure": "octahedral (T)", "r²SCAN+rVV10": {"own_lattice_constant_A": 3.627, "strain_percent": 0.82, "size_of_its_own_step_V": 0.0}}, {"layer": "PtSe₂", "structure": "octahedral (T)", "r²SCAN+rVV10": {"own_lattice_constant_A": 3.687, "strain_percent": -0.82, "size_of_its_own_step_V": 0.0}}], "symmetry": "The two hollow stackings aren't related by symmetry, so they can differ in energy, and their dipoles needn't be opposite.", "lattice_constant_A": {"r²SCAN+rVV10": 3.657, "rev-vdW-DF2": 3.663, "optB86b-vdW": 3.659, "LDA": 3.62}, "binding_energy_in_the_lower_hollow_meV_per_A2": {"r²SCAN+rVV10": 17.64, "LDA": 12.1}, "stackings": {"first hollow": {"sites": "AbC AcB", "spacing_A": {"r²SCAN+rVV10": 3.101, "rev-vdW-DF2": 3.024, "optB86b-vdW": 3.029, "LDA": 2.887}, "potential's_step_mV": {"r²SCAN+rVV10": -25.1, "rev-vdW-DF2": -25.3, "optB86b-vdW": -18.4, "LDA": -12.2, "HSE06-D3(BJ)": -45.0}, "upward_force_left_on_the_upper_layer_eV_per_A_per_cell": {"HSE06-D3(BJ)": -0.121}, "electrons_moved_up_1e12_per_cm2": {"r²SCAN+rVV10": [0.39]}, "shear_mode_of_rigid_layers_per_cm": {"r²SCAN+rVV10": 14.5, "rev-vdW-DF2": 14.4, "optB86b-vdW": 14.3, "LDA": 15.1}, "breathing_mode_of_rigid_layers_per_cm": {"r²SCAN+rVV10": 28.5, "rev-vdW-DF2": 29.0, "optB86b-vdW": 28.8, "LDA": 31.2}, "gap_eV": {"r²SCAN+rVV10": 0.779, "rev-vdW-DF2": 0.433, "optB86b-vdW": 0.43, "LDA": 0.38, "HSE06": 1.076}, "valence_and_conduction_edges_against_the_vacuum_above_eV": {"r²SCAN+rVV10": [-5.888, -5.109], "rev-vdW-DF2": [-5.754, -5.321], "optB86b-vdW": [-5.705, -5.275], "LDA": [-5.772, -5.392], "HSE06": [-6.017, -4.941]}, "their_places": {"r²SCAN+rVV10": ["0.16 of the way from Γ to M, with 0% and 100% on the layers from the bottom", "M, with 99% and 1% on the layers from the bottom"], "rev-vdW-DF2 with spin–orbit coupling": ["Γ, with 0% and 100% on the layers from the bottom", "M, with 99% and 1% on the layers from the bottom"], "HSE06": ["Γ, with 0% and 100% on the layers from the bottom", "M, with 100% and 0% on the layers from the bottom"]}}, "second hollow": {"sites": "AbC BaC", "energy_over_the_first_hollow_meV_per_cell": {"r²SCAN+rVV10": 14.83, "optB86b-vdW": 15.17, "LDA": 21.63, "HSE06-D3(BJ)": 18.58}, "spacing_A": {"r²SCAN+rVV10": 3.169, "rev-vdW-DF2": 3.077, "optB86b-vdW": 3.082, "LDA": 2.943}, "potential's_step_mV": {"r²SCAN+rVV10": -107.3, "rev-vdW-DF2": -123.5, "optB86b-vdW": -114.9, "LDA": -139.1, "HSE06-D3(BJ)": -118.2}, "upward_force_left_on_the_upper_layer_eV_per_A_per_cell": {"HSE06-D3(BJ)": -0.124}, "electrons_moved_up_1e12_per_cm2": {"r²SCAN+rVV10": [2.66]}, "shear_mode_of_rigid_layers_per_cm": {"r²SCAN+rVV10": 11.4, "rev-vdW-DF2": 11.4, "optB86b-vdW": 11.5, "LDA": 11.1}, "breathing_mode_of_rigid_layers_per_cm": {"r²SCAN+rVV10": 25.8, "rev-vdW-DF2": 26.1, "optB86b-vdW": 26.1, "LDA": 26.5}, "gap_eV": {"r²SCAN+rVV10": 0.701, "LDA": 0.274, "HSE06": 1.005}, "valence_and_conduction_edges_against_the_vacuum_above_eV": {"r²SCAN+rVV10": [-5.892, -5.191], "LDA": [-5.791, -5.516], "HSE06": [-6.02, -5.015]}, "their_places": {"r²SCAN+rVV10": ["0.16 of the way from Γ to M, with 0% and 100% on the layers from the bottom", "M, with 99% and 1% on the layers from the bottom"], "rev-vdW-DF2 with spin–orbit coupling": ["Γ, with 0% and 100% on the layers from the bottom", "M, with 99% and 1% on the layers from the bottom"], "HSE06": ["Γ, with 0% and 100% on the layers from the bottom", "M, with 100% and 0% on the layers from the bottom"]}}, "bridge": {"sites": "midway between the hollows", "energy_over_the_first_hollow_meV_per_cell": {"r²SCAN+rVV10": 20.76, "LDA": 23.64, "HSE06-D3(BJ)": 31.61}, "spacing_A": {"r²SCAN+rVV10": 3.226, "LDA": 3.016}, "potential's_step_mV": {"r²SCAN+rVV10": -29.1, "LDA": -9.6, "HSE06-D3(BJ)": -51.5}, "upward_force_left_on_the_upper_layer_eV_per_A_per_cell": {"HSE06-D3(BJ)": -0.117}}, "eclipsed": {"sites": "AbC CbA", "energy_over_the_first_hollow_meV_per_cell": {"r²SCAN+rVV10": 75.23, "optB86b-vdW": 74.65, "LDA": 67.8, "HSE06-D3(BJ)": 125.86}, "spacing_A": {"r²SCAN+rVV10": 3.693, "rev-vdW-DF2": 3.59, "optB86b-vdW": 3.589, "LDA": 3.492}, "potential's_step_mV": {"r²SCAN+rVV10": 113.6, "rev-vdW-DF2": 155.7, "optB86b-vdW": 157.1, "LDA": 230.0, "HSE06-D3(BJ)": 71.8}, "upward_force_left_on_the_upper_layer_eV_per_A_per_cell": {"HSE06-D3(BJ)": -0.101}}}, "sliding_between_the_hollows": {"change_in_the_step_from_the_first_to_the_second_mV": {"r²SCAN+rVV10": -82.2, "rev-vdW-DF2": -98.2, "optB86b-vdW": -96.5, "LDA": -127.0, "HSE06-D3(BJ)": -73.3}, "half_the_change_in_polarisation_pC_per_m": {"r²SCAN+rVV10": 0.364, "rev-vdW-DF2": 0.435, "optB86b-vdW": 0.427, "LDA": 0.562, "HSE06-D3(BJ)": 0.324}, "methods_agree_on_that_change's_sign": "yes", "methods_agree_on_the_lower_hollow": "yes", "barrier_from_the_lower_hollow_meV_per_cell": {"r²SCAN+rVV10": 21.8, "LDA": 26.2}, "barrier_from_the_lower_hollow_meV_per_A2": {"r²SCAN+rVV10": 1.882, "LDA": 2.309}, "barrier_from_the_higher_hollow_meV_per_cell": {"r²SCAN+rVV10": 6.97, "LDA": 4.58}, "largest_shear_stress_out_of_the_lower_hollow_MPa": {"r²SCAN+rVV10": 381.0, "optB86b-vdW": 380.0, "LDA": 434.0}}, "r²SCAN+rVV10_along_the_long_diagonal": {"shift_from_the_eclipsed_stacking_A": [0.0, 1.056, 2.111, 2.639, 3.167, 3.695, 4.223, 5.278], "energy_meV_per_cell": [75.23, 47.48, 0.0, 10.02, 20.76, 19.92, 14.83, 50.41], "spacing_A": [3.693, 3.443, 3.101, 3.167, 3.226, 3.21, 3.169, 3.464], "potential's_step_mV": [113.6, 67.4, -25.1, -15.8, -29.1, -72.4, -107.3, 47.3]}, "r²SCAN+rVV10_structure_in_the_first_hollow": {"cell_A": [[3.1669, -1.8284, 0.0], [3.1669, 1.8284, 0.0], [0.0, 0.0, 23.0]], "fractional_positions": {"S": "0.0000 0.0000 0.3122; 0.6667 0.6667 0.4362", "Hf": "0.3333 0.3333 0.3741", "Se": "0.0000 0.0000 0.5710; 0.3333 0.3333 0.6878", "Pt": "0.6667 0.6667 0.6293"}}, "run_times": ["r²SCAN+rVV10 relaxation in VASP, 13 runs (3 to 6 atoms): 47 to 864 s each on 8 vCPUs (AMD EPYC, Intel Xeon).", "r²SCAN+rVV10 relaxation in VASP, 8 runs (3 to 6 atoms): 103 to 1,096 s each on 16 vCPUs (AMD EPYC, Intel Xeon).", "r²SCAN+rVV10 single point and bands in VASP, 2 runs (6 atoms): 280 to 333 s each on 16 vCPUs (AMD EPYC).", "r²SCAN+rVV10 single points in VASP, 2 runs (6 atoms): 1,392 to 1,936 s each on 8 vCPUs (AMD EPYC, Intel Xeon).", "rev-vdW-DF2 relaxation in VASP, 18 runs (3 to 6 atoms): 32 to 1,688 s each on 8 vCPUs (AMD EPYC, Intel Xeon).", "rev-vdW-DF2 single point and bands in VASP, 2 runs (6 atoms): 207 to 371 s each on 8 vCPUs (AMD EPYC).", "rev-vdW-DF2 single point and bands with spin–orbit coupling in VASP, 2 runs (6 atoms): 408 to 691 s each on 16 vCPUs (AMD EPYC).", "rev-vdW-DF2 single points in VASP, 2 runs (6 atoms): 1,580 to 2,099 s each on 8 vCPUs (AMD EPYC).", "optB86b-vdW relaxation in VASP, 18 runs (3 to 6 atoms): 29 to 640 s each on 8 vCPUs (AMD EPYC, Intel Xeon).", "optB86b-vdW single point and bands in VASP, 2 runs (6 atoms): 150 to 298 s each on 8 vCPUs (AMD EPYC).", "optB86b-vdW single points in VASP, 2 runs (6 atoms): 1,225 to 1,345 s each on 8 vCPUs (AMD EPYC).", "LDA relaxation in VASP, 18 runs (3 to 6 atoms): 11 to 1,205 s each on 8 vCPUs (AMD EPYC, Intel Xeon).", "LDA single point and bands in VASP, 2 runs (6 atoms): 176 to 178 s each on 8 vCPUs (AMD EPYC, Intel Xeon).", "LDA single points in VASP, 2 runs (6 atoms): 521 to 604 s each on 8 vCPUs (AMD EPYC).", "HSE06-D3(BJ) single point in VASP, 4 runs (6 atoms): 1,235 to 1,804 s each on 32 vCPUs (AMD EPYC).", "r²SCAN+rVV10 single points with spin in VASP, 2 runs (6 atoms): 510 s each on 8 vCPUs (AMD EPYC, Intel Xeon).", "r²SCAN+rVV10 single points of the layers, together and alone, in VASP, 2 runs (6 atoms): 390 to 405 s each on 8 vCPUs (AMD EPYC)."]}